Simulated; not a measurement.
{"material": "amorphous SiO₂/largely crystalline HfO₂ with an oxide layer of 75% Pr and 25% Ba", "family": "dipole layers between amorphous silica and largely crystalline hafnia", "design": {"dopant": "Ba", "codopant": "Pr", "share": 75}, "added_cations_1e14_per_cm2": {"Ba": 1.81, "Pr": 5.44}, "method": "Learned potentials made this structure. NEP89 quenched the two films, and PET-MAD relaxed them, and then, with every mass set to 25 u, melted the middle of the stack at 5000 K, held it at 3200 K for 4.5 ps, cooled it to 1400 K in 9 ps and then to 100 K, and relaxed it. r²SCAN in our DFT code at 500 eV (PAW, Γ point, dipole correction) then relaxed it for up to 12 steps, towards 0.12 eV/Å. Atoms tagged 0 stayed where the potentials put them, and those tagged 2 moved as one body. The undoped stacks' and crystalline oxides' values were calculated beforehand in our DFT code, with the same PAW files. A threshold shift is the vacuum step of a blank, which is the same stack with a layer of HfO₂, less this stack's. The learned potential is poor for open 4f shells, so it melted La in place of Pr, and only the DFT relaxation tells the two apart. There Pr is trivalent, with its 4f electrons held in the core, so their levels are left out of the gap.", "check_against_measurements": "This method missed its check: for six elements, differences between mean shifts were 0.32 V off, where 0.25 was allowed and predicting no change gives 0.44. That supports a large change's direction, and not its size. The other quantities are unchecked. No measured shift was compared for Ba. No measured shift was compared for Pr.", "limits": "There is no silicon channel, gate metal or fixed charge, and the layer was put at the interface by hand. The potentials have no explicit long-range electrostatics. PET-MAD's energies favour large dipoles more than r²SCAN's do, so it probably exaggerates differences between layers. The slab's free faces can set its gap. The melt's height is fixed by an assumed volume for each oxide, which the added thickness mostly repeats.", "note": "This is one small glass. Its step scatters from glass to glass by 0.6 to 1.2 V, depending on the layer, so only the mean of many is a prediction. A state's shares are as our DFT code divides it among the atoms, and another division would give other shares.", "caution": "Some of these results are doubtful; see the notes after them.", "zero_of_the_shifts": "The blank only adds HfO₂ to HfO₂, which should shift nothing, yet its vacuum step lies 0.26 ± 0.05 V from that of the stack with no layer, for an unknown cause. So the zero of these shifts is unsure by about that much, and those from the blank were mostly more negative than the measured ones.", "threshold_shift_of_all_cells_V": {"mean": -0.905, "standard_error": 0.081, "cells": 128, "mean_from_the_stack_with_no_layer": -0.641}, "r2SCAN": {"vacuum_step_hafnia_less_silica_eV": -0.079, "slab_gap_eV": 3.947, "highest_filled_state_shares": {"O": 0.94, "Si": 0.0, "Hf": 0.05, "Pr": 0.0, "Ba": 0.0}, "lowest_empty_state_shares": {"O": 0.65, "Si": 0.27, "Hf": 0.02, "Pr": 0.05, "Ba": 0.01}, "threshold_shift_V": -0.688, "largest_force_left_eV_per_angstrom": 0.054, "dopants": {"Ba": {"effective_coordination_number": 5.12, "oxygen_bond_angstrom": 2.688, "share_of_its_oxygens_on_Si": 0.1, "share_of_its_oxygens_on_Hf": 0.9}, "Pr": {"effective_coordination_number": 5.59, "oxygen_bond_angstrom": 2.437, "share_of_its_oxygens_on_Si": 0.45, "share_of_its_oxygens_on_Hf": 0.59}}, "Si_O_Si_bridges": 43, "oxygens_on_one_Si": 9, "O_O_bonds": 0}, "structure_from_the_learned_potentials": {"cell_angstrom": [10.5, 10.5, 30.0], "elements": "O Si Si O O Si Si O O Si O O O O O O Si Si O O O O O Si O O O O O Si O O Si Si Si O O O O O Si O Si O O Si O Si O O O O O O Si Si Si O Si O Si O O O O O Si Si Si O O O O O Hf O O O O O Hf O Hf O Hf O O O O Hf O O O O O Hf O Hf Hf O Hf O O Hf Hf O O O O Hf O O Hf O O Hf Hf O Hf Hf O Hf Hf O O O Hf O O O O Hf O Hf O O Hf Hf O O O O O O Pr O Ba Ba O O O Pr O Pr Pr Pr O O Pr O O O O", "tags": "1000100101101101111100110000111110100111001011001001100111001011001001112222122121212212112222211222212112121122122112121111112121122112221111111111111111111111111", "positions_angstrom": [[1.566, 3.781, 11.027], [0.858, 0.258, 6.846], [0.683, 7.931, 6.498], [0.767, 7.976, 8.129], [6.051, 2.671, 15.106], [5.648, 7.048, 6.753], [1.409, 3.101, 6.912], [2.316, 4.873, 13.517], [6.904, 7.275, 5.701], [3.176, 1.164, 11.887], [7.608, 7.219, 11.038], [8.52, 2.298, 8.374], [8.207, 3.347, 13.649], [4.717, 0.721, 12.093], [2.857, 6.079, 8.218], [2.307, 10.334, 12.178], [1.507, 7.336, 11.196], [6.544, 3.556, 13.855], [9.859, 0.825, 12.277], [1.956, 8.588, 10.267], [10.346, 3.455, 6.653], [1.143, 9.414, 5.964], [2.63, 2.322, 12.902], [9.685, 9.903, 11.691], [4.306, 6.373, 6.097], [8.108, 4.556, 7.152], [7.948, 8.412, 7.785], [8.141, 2.042, 5.901], [6.997, 0.504, 13.226], [7.776, 2.663, 9.818], [8.942, 5.361, 12.098], [2.636, 6.23, 10.899], [6.036, 7.743, 10.779], [8.178, 8.204, 6.165], [6.242, 1.349, 12.078], [1.36, 10.481, 8.369], [1.685, 6.778, 5.971], [3.017, 1.711, 10.365], [6.296, 9.068, 9.804], [1.659, 7.823, 12.745], [8.206, 0.493, 6.454], [6.148, 6.028, 7.901], [9.179, 3.747, 12.405], [6.993, 0.261, 7.549], [0.315, 1.099, 16.33], [2.131, 9.29, 13.411], [1.627, 2.932, 8.498], [8.802, 3.104, 6.978], [10.081, 9.579, 10.155], [5.395, 8.51, 7.482], [6.852, 3.969, 9.404], [8.878, 3.106, 10.947], [4.989, 6.669, 10.041], [9.749, 0.4, 6.969], [2.838, 5.842, 6.624], [2.493, 3.156, 9.851], [8.954, 6.338, 10.767], [9.194, 8.787, 12.676], [6.639, 9.308, 8.218], [1.596, 1.596, 6.278], [1.715, 3.664, 12.661], [2.412, 4.269, 6.339], [5.534, 7.903, 12.282], [6.926, 1.461, 10.545], [9.667, 7.594, 5.975], [8.064, 9.692, 5.46], [3.632, 5.832, 9.654], [0.899, 9.18, 9.22], [7.376, 5.182, 8.47], [8.657, 5.804, 9.279], [0.131, 3.479, 13.081], [3.749, 4.206, 9.684], [4.592, 6.636, 22.729], [4.262, 8.385, 24.54], [3.113, 10.136, 24.114], [7.07, 4.886, 24.494], [9.86, 4.294, 17.187], [9.515, 8.388, 24.537], [7.113, 10.139, 22.534], [8.785, 6.421, 15.616], [0.449, 1.386, 23.008], [5.634, 8.07, 20.9], [5.706, 4.885, 23.015], [8.238, 9.63, 16.17], [3.116, 3.135, 24.112], [1.818, 4.891, 24.49], [0.288, 1.027, 20.902], [7.119, 6.63, 22.532], [3.502, 8.933, 14.169], [8.922, 10.494, 20.553], [4.589, 3.136, 22.721], [4.588, 10.138, 22.729], [9.84, 6.639, 22.724], [1.817, 1.386, 24.48], [9.514, 4.891, 24.54], [2.856, 8.129, 18.145], [3.02, 3.078, 18.433], [8.369, 6.636, 24.117], [5.704, 1.388, 23.019], [9.512, 1.382, 24.536], [8.367, 3.137, 24.122], [1.764, 8.31, 16.524], [1.864, 3.14, 22.528], [1.697, 10.175, 20.324], [3.941, 2.92, 20.166], [7.119, 3.136, 22.536], [5.705, 1.664, 20.932], [9.84, 3.14, 22.732], [8.025, 4.958, 19.488], [1.853, 10.431, 16.308], [9.833, 10.136, 22.719], [7.073, 8.385, 24.486], [8.567, 8.85, 17.964], [1.864, 10.133, 22.527], [1.868, 6.635, 22.528], [7.063, 3.263, 20.327], [6.997, 6.69, 20.298], [4.258, 1.39, 24.54], [3.51, 6.534, 20.627], [3.116, 6.635, 24.115], [2.197, 10.092, 18.333], [5.435, 6.874, 16.983], [10.417, 6.806, 20.091], [0.592, 8.511, 20.972], [0.162, 5.048, 20.877], [8.608, 7.807, 20.468], [0.454, 4.89, 23.013], [1.023, 9.896, 14.407], [1.82, 8.388, 24.484], [3.202, 8.697, 20.217], [1.84, 6.719, 19.285], [8.367, 10.135, 24.116], [7.07, 1.39, 24.495], [8.404, 5.519, 17.411], [3.192, 4.658, 20.762], [4.26, 4.882, 24.535], [0.453, 8.389, 23.009], [5.702, 8.387, 23.016], [5.862, 7.74, 15.178], [5.881, 4.978, 20.948], [7.111, 7.326, 18.228], [3.15, 1.081, 20.428], [9.734, 7.04, 18.143], [4.644, 8.834, 17.43], [5.331, 10.156, 15.097], [6.171, 5.139, 13.828], [0.883, 5.895, 15.839], [0.419, 3.075, 19.144], [9.994, 9.888, 19.002], [3.58, 0.836, 15.926], [3.873, 5.89, 16.088], [4.134, 6.5, 13.754], [6.447, 5.103, 16.933], [7.709, 7.167, 13.852], [5.14, 10.115, 19.783], [9.339, 0.668, 14.676], [4.406, 6.598, 18.824], [7.417, 9.963, 19.217], [4.604, 3.505, 16.813], [8.455, 1.868, 20.144], [5.631, 3.082, 18.908], [10.485, 6.903, 10.818], [5.998, 2.924, 12.446]]}, "structure_after_r2SCAN": {"cell_angstrom": [10.5, 10.5, 30.0], "elements": "O Si Si O O Si Si O O Si O O O O O O Si Si O O O O O Si O O O O O Si O O Si Si Si O O O O O Si O Si O O Si O Si O O O O O O Si Si Si O Si O Si O O O O O Si Si Si O O O O O Hf O O O O O Hf O Hf O Hf O O O O Hf O O O O O Hf O Hf Hf O Hf O O Hf Hf O O O O Hf O O Hf O O Hf Hf O Hf Hf O Hf Hf O O O Hf O O O O Hf O Hf O O Hf Hf O O O O O O Pr O Ba Ba O O O Pr O Pr Pr Pr O O Pr O O O O", "tags": "1000100101101101111100110000111110100111001011001001100111001011001001112222122121212212112222211222212112121122122112121111112121122112221111111111111111111111111", "positions_angstrom": [[1.537, 3.83, 10.975], [0.858, 0.258, 6.846], [0.683, 7.931, 6.498], [0.767, 7.976, 8.129], [5.93, 2.826, 14.898], [5.648, 7.048, 6.753], [1.409, 3.101, 6.912], [2.295, 4.955, 13.421], [6.904, 7.275, 5.701], [3.155, 1.225, 11.829], [7.557, 7.24, 10.958], [8.52, 2.298, 8.374], [8.137, 3.445, 13.566], [4.694, 0.795, 12.092], [2.857, 6.079, 8.218], [2.261, 10.399, 12.008], [1.484, 7.363, 11.181], [6.461, 3.709, 13.671], [9.757, 0.942, 12.084], [1.966, 8.59, 10.243], [10.346, 3.455, 6.653], [1.143, 9.414, 5.964], [2.576, 2.369, 12.839], [9.595, 9.999, 11.57], [4.306, 6.373, 6.097], [8.108, 4.556, 7.152], [7.948, 8.412, 7.785], [8.141, 2.042, 5.901], [6.977, 0.628, 13.165], [7.786, 2.681, 9.81], [8.92, 5.456, 12.072], [2.64, 6.271, 10.916], [5.999, 7.798, 10.714], [8.178, 8.204, 6.165], [6.213, 1.43, 12.004], [1.36, 10.481, 8.369], [1.685, 6.778, 5.971], [3.067, 1.775, 10.31], [6.285, 9.133, 9.786], [1.598, 7.899, 12.718], [8.206, 0.493, 6.454], [6.148, 6.028, 7.901], [9.152, 3.846, 12.36], [6.993, 0.261, 7.549], [0.236, 1.45, 16.064], [2.039, 9.43, 13.298], [1.627, 2.932, 8.498], [8.802, 3.104, 6.978], [10.052, 9.59, 10.078], [5.395, 8.51, 7.482], [6.852, 3.969, 9.404], [8.876, 3.198, 10.904], [4.968, 6.723, 9.986], [9.749, 0.4, 6.969], [2.838, 5.842, 6.624], [2.497, 3.203, 9.833], [8.936, 6.393, 10.724], [9.09, 8.883, 12.534], [6.639, 9.308, 8.218], [1.596, 1.596, 6.278], [1.682, 3.727, 12.613], [2.412, 4.269, 6.339], [5.486, 8.037, 12.186], [6.942, 1.456, 10.494], [9.667, 7.594, 5.975], [8.064, 9.692, 5.46], [3.619, 5.866, 9.656], [0.899, 9.18, 9.22], [7.376, 5.182, 8.47], [8.659, 5.826, 9.248], [0.094, 3.55, 13.033], [3.756, 4.248, 9.687], [4.478, 6.997, 22.363], [4.148, 8.746, 24.174], [2.999, 10.497, 23.748], [6.956, 5.247, 24.128], [9.738, 4.576, 16.896], [9.401, 8.75, 24.171], [6.999, 10.5, 22.168], [8.758, 6.679, 15.338], [0.335, 1.747, 22.641], [5.542, 8.434, 20.55], [5.592, 5.246, 22.649], [8.011, 9.937, 15.869], [3.002, 3.496, 23.745], [1.704, 5.252, 24.124], [0.161, 1.37, 20.538], [7.005, 6.991, 22.166], [3.419, 9.125, 14.043], [8.8, 10.831, 20.19], [4.475, 3.497, 22.355], [4.474, 10.499, 22.363], [9.726, 7.0, 22.358], [1.703, 1.747, 24.114], [9.4, 5.252, 24.174], [2.771, 8.486, 17.862], [2.858, 3.429, 18.118], [8.255, 6.997, 23.751], [5.59, 1.749, 22.653], [9.398, 1.743, 24.169], [8.253, 3.498, 23.756], [1.669, 8.634, 16.263], [1.75, 3.501, 22.162], [1.59, 10.535, 19.996], [3.81, 3.268, 19.82], [7.005, 3.497, 22.17], [5.592, 2.021, 20.576], [9.726, 3.501, 22.366], [7.926, 5.298, 19.185], [1.761, 10.785, 16.039], [9.719, 10.497, 22.353], [6.959, 8.746, 24.12], [8.42, 9.158, 17.66], [1.75, 10.494, 22.161], [1.754, 6.996, 22.161], [6.942, 3.598, 19.969], [6.881, 7.028, 19.97], [4.144, 1.751, 24.174], [3.354, 6.871, 20.335], [3.002, 6.996, 23.749], [2.105, 10.446, 18.023], [5.318, 7.125, 16.745], [10.299, 7.16, 19.748], [0.456, 8.882, 20.608], [0.054, 5.407, 20.526], [8.482, 8.181, 20.095], [0.34, 5.251, 22.647], [0.895, 10.123, 14.183], [1.706, 8.749, 24.118], [3.084, 9.05, 19.915], [1.716, 7.08, 18.957], [8.253, 10.496, 23.75], [6.956, 1.751, 24.129], [8.299, 5.806, 17.105], [3.067, 5.006, 20.43], [4.146, 5.243, 24.168], [0.339, 8.75, 22.643], [5.588, 8.748, 22.649], [5.746, 7.953, 14.946], [5.745, 5.324, 20.586], [6.991, 7.618, 17.907], [3.049, 1.43, 20.095], [9.61, 7.354, 17.818], [4.591, 9.182, 17.148], [5.272, 10.378, 14.964], [6.08, 5.286, 13.586], [0.806, 6.175, 15.622], [0.282, 3.409, 18.852], [9.847, 10.227, 18.623], [3.496, 1.178, 15.684], [3.759, 6.109, 15.842], [4.028, 6.706, 13.594], [6.338, 5.384, 16.628], [7.557, 7.363, 13.644], [5.014, 10.459, 19.5], [9.212, 0.912, 14.464], [4.272, 6.949, 18.531], [7.279, 10.302, 18.88], [4.461, 3.782, 16.486], [8.322, 2.208, 19.765], [5.496, 3.412, 18.554], [10.475, 6.936, 10.769], [5.984, 3.025, 12.258]]}, "notes_on_the_results": {"known_limit": "Where our DFT code holds a lanthanide's 4f shell in the core, it uses pslibrary's PAW files with an added f projector. That projector was set by agreement with VASP, so a repeat in VASP isn't wholly independent. "}, "run_times": ["melt and quench of 2 cells with the learned potential PET-MAD, 64 runs (163 atoms): 4,009 to 5,451 s each on 4 vCPUs (AMD EPYC).", "r²SCAN relaxation in our DFT code, 128 runs (163 atoms): 138 to 1,197 s each on 16 vCPUs (AMD EPYC, Intel Xeon).", "HSE06 single point in our DFT code, 4 runs (163 atoms): 580 to 788 s each on 16 vCPUs (AMD EPYC)."]}